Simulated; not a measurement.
{"formula": "C13H18N2O3Sn", "space_group": "P-1", "property": "spin–orbit splittings at the band edges", "method": {"name": "r²SCAN with spin–orbit coupling", "program": "dft", "known_error": "In our tests on 11 semiconductors with no atom heavier than tellurium, r²SCAN's split-off energies were typically 5% under the measured ones (in Carrier and Wei, arXiv:cond-mat/0403409), while its gaps are usually too narrow, and its spin splittings have had only one test against measurement (Sakano et al., arXiv:1205.3005)."}, "notes": ["The bands, and so the gap, were made self-consistent with spin–orbit coupling, with no atom moved.", "The crystal has an inversion, which with time reversal keeps every level twofold, so no band's spins are split.", "Coordinates of k are in the reciprocal axes of the conventional cell.", "The remaining notes are on the crystal's structure and ground state.", "In a crystal of molecules, the gap in r²SCAN+rVV10 was typically 35 to 45% narrower than by G₀W₀ in our tests."], "values": {"r²SCAN_gap_without_the_coupling_eV": 2.31, "r²SCAN_gap_with_the_coupling_eV": 2.31, "valence_top_at": "near k = (0.29, −0.12, 0.5)", "conduction_bottom_at": "zone-boundary point k = (0, 0.5, 0.5)", "valence_spin_splitting_meV": 0, "valence_spin_splitting_coefficient_α_eV_Å": 0, "conduction_spin_splitting_meV": 0, "conduction_spin_splitting_coefficient_α_eV_Å": 0}, "structure": {"cell": {"a": 8.155, "b": 9.479, "c": 10.121, "alpha": 63.44, "beta": 69.72, "gamma": 76.83}, "sites": [["N", "2i", 0.1366, 0.1833, 0.502], ["N", "2i", 0.2179, 0.2203, 0.3468], ["H", "2i", 0.0205, 0.4497, 0.1246], ["H", "2i", 0.0596, 0.5394, 0.6943], ["H", "2i", 0.1066, 0.3792, 0.8573], ["H", "2i", 0.0598, 0.9755, 0.2061], ["H", "2i", 0.0781, 0.0531, 0.3722], ["H", "2i", 0.1167, 0.2545, 0.669], ["H", "2i", 0.1366, 0.6764, 0.2136], ["H", "2i", 0.1627, 0.9526, 0.9537], ["H", "2i", 0.2111, 0.677, 0.029], ["H", "2i", 0.2215, 0.8606, 0.6408], ["H", "2i", 0.257, 0.6457, 0.4385], ["H", "2i", 0.2788, 0.5991, 0.8581], ["H", "2i", 0.3265, 0.8412, 0.3457], ["H", "2i", 0.3664, 0.5828, 0.6802], ["H", "2i", 0.3574, 0.8823, 0.7317], ["H", "2i", 0.4055, 0.1054, 0.7493], ["H", "2i", 0.4491, 0.8678, 0.5526], ["H", "2i", 0.4698, 0.6753, 0.4296], ["Sn", "2i", 0.3715, 0.4353, 0.2166], ["C", "2i", -0.0049, 0.5291, 0.1827], ["C", "2i", 0.1725, 0.28, 0.5465], ["C", "2i", 0.1593, 0.6027, 0.1504], ["C", "2i", 0.1625, 0.0449, 0.1119], ["C", "2i", 0.1736, 0.1393, 0.2918], ["C", "2i", 0.2203, 0.0313, 0.9733], ["C", "2i", 0.2373, 0.1474, 0.1382], ["C", "2i", 0.3576, 0.1183, 0.8576], ["C", "2i", 0.3497, 0.8226, 0.6635], ["C", "2i", 0.3711, 0.2427, 0.0197], ["C", "2i", 0.3681, 0.7164, 0.3698], ["C", "2i", 0.3755, 0.6438, 0.7464], ["C", "2i", 0.4317, 0.2207, 0.8798], ["O", "2i", 0.2656, 0.3982, 0.4629], ["O", "2i", 0.4421, 0.3454, 0.0334], ["O", "2i", 0.4331, 0.6933, 0.2295]], "relaxed_in": "r²SCAN+rVV10", "starting_structure": "a measured one from the Crystallography Open Database"}, "ground_state": {"method": "r²SCAN+rVV10", "program": "dft", "energy_above_hull_meV_per_atom": 219, "magnetic_order": "none"}, "notes_on_the_results": {"notes": ["Without the coupling, neither edge is a threefold level that lies clear of the other bands, so no split-off energy is given.", "The remaining notes are on the crystal's structure and ground state.", "Its volume ends 8% smaller than in the measured structure from which it began. The calculation leaves out thermal and zero-point expansion."]}, "run_times": {"this_property": ["r²SCAN single point, 2 runs (74 atoms): 9 s (18 k-points) and 57 s (64 k-points) on 16 vCPUs (Intel Xeon).", "r²SCAN single point with band energies, 3 runs (74 atoms, 18 k-points): from 14 s (bands at 23 k-points) to 48 s (bands at 69 k-points) on 16 vCPUs, summing to 82 s.", "r²SCAN+SOC single point with band energies (74 atoms, 18 k-points, with a search for the band edges over many further k-points): 28 s on 16 vCPUs (Intel Xeon).", "Together these used 47 vCPU-minutes."]}}